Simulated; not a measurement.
{"formula": "Cu3Ag", "space_group": "P4/mmm", "property": "phonon-limited electrical resistivity", "method": {"name": "Harmonic phonons and their coupling to the electrons by linear response in r²SCAN, without spin–orbit coupling, and then the Boltzmann equation, whose result our own script scales to the converged plasma energy", "program": "dft", "known_error": "In our tests it gave 0.35 to 1.6 times the measured resistivities of 37 compounds, and typically 0.85 times."}, "notes": ["Cu and Ag are ordered here on sites with like surroundings, over which a real sample may mix them at random. The resistivity is the ordered model's. Scattering by disorder is left out, and can far outweigh the phonons', so the disordered alloy's may be many times higher.", "The mesh of phonons stands for a supercell 13 Å wide. The electrons' smearing of 0.4 eV, with which the phonons were calculated, can hide a weak charge-density wave. For the sums over the Fermi surface, the phonons and their coupling were interpolated onto a much denser mesh.", "The resistivity that is given without an axis is the inverse of the conductivity's mean over directions, the mean free path is a mean too, and the plasma energy a root mean square.", "In our tests on 20 superconductors, λ in r²SCAN was typically 1.5 times the value inferred from experiment."], "caution": "Some of these results are doubtful; see the notes after them.", "values": {"resistivity_300K_microohm_cm": 2.4, "resistivity_by_axis_300K_microohm_cm": {"a": 2.4, "c": 2.5}, "resistivity_rise_300K_percent_per_K": 0.35, "resistivity_77K_microohm_cm": 0.43, "resistivity_of_8nm_wire_along_best_of_three_axes_300K_microohm_cm": 10, "current_weighted_mean_free_path_300K_nm": 33, "drude_lifetime_300K_fs": 27, "electronic_thermal_conductivity_by_wiedemann_franz_300K_W_per_m_K": 300, "plasma_energy_eV": 8.7, "plasma_energy_by_axis_eV": {"a": 8.8, "c": 8.4}, "root_mean_square_fermi_speed_1e6_m_per_s": 1.16, "states_of_both_spins_at_fermi_level_per_eV_per_atom": 0.28, "electron_phonon_coupling_lambda": 0.16, "transport_electron_phonon_coupling": 0.16, "phonon_energy_below_which_half_of_the_transport_coupling_lies_meV": 14, "phonon_energy_below_which_half_of_the_resistivity_at_77K_lies_meV": 12}, "structure": {"cell": {"a": 2.718, "c": 7.01}, "sites": [["Cu", "1a", 0, 0, 0], ["Cu", "2h", 0.5, 0.5, 0.2245], ["Ag", "1b", 0, 0, 0.5]], "relaxed_in": "r²SCAN", "starting_structure": "a calculated one from the Open Quantum Materials Database"}, "ground_state": {"method": "r²SCAN", "program": "dft", "energy_above_hull_meV_per_atom": 80, "magnetic_order": "none"}, "notes_on_the_results": {"notes": ["In μΩ cm, the resistivity is 1207 times the transport coupling, λ_tr, over the square of the plasma energy in eV, times 0.97 for how fully 300 K excites the phonons, and times 0.96 for the rest: the current favours the states that scatter least, and the bands change within kT of the Fermi level. The rise with temperature and the value at 77 K are by Ziman's formula, which at 77 K lay 10 to 80% above the full Boltzmann equation in our tests.", "The wire is a square one along a, the best of three directions at right angles, whose walls scatter every electron diffusely. Wires in other directions may differ: in our two tests on cubic metals, they gave up to 7% more in NiAl, and about twice as much in ReO₃.", "The mean free path isn't scaled to the converged plasma energy, and its convergence with the mesh for the Fermi surface wasn't checked. With an eighth of the points on the mesh for the Fermi surface, the resistivity comes out within 1%, and the wire's differs by 1%. The full mesh's density of states is within 3% of the converged one. The phonons' own mesh wasn't refined. At q = (0, 0, 0.5), q = (0.5, 0, 0) and q = (0.5, 0.5, 0.5) in the reciprocal axes of the cell that is given, where a distortion would double the primitive cell, the phonons are merely interpolated, so an instability there could be missed.", "The remaining notes are on the crystal's structure and ground state.", "Another structure of this formula, one from OQMD in space group P4/nmm, lies 22 meV per atom below the crystal."]}, "run_times": {"this_property": ["r²SCAN single point (4 atoms, 196 k-points): 5 s on 4 vCPUs (Intel Xeon).", "r²SCAN relaxation (4 atoms, 726 k-points, 4 steps): 11 s on 4 vCPUs (Intel Xeon).", "r²SCAN relaxation (4 atoms, 4,046 k-points, 4 steps): 7 s on 16 vCPUs (Intel Xeon).", "r²SCAN DFPT electron–phonon coupling with its ground state, Boltzmann resistivity and Eliashberg equations (4 atoms, 288 k-points, 36-point q-mesh, 7,776-point fine k- and q-mesh): 50 min on 16 vCPUs (Intel Xeon).", "Together these used 13 vCPU-hours."]}}